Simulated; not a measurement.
{"formula": "Cs2Pd(N3)4", "space_group": "P2_1/c", "property": "point defect", "of": {"defect": "N vacancy", "site": ["N", "4e", 0.1585, 0.6794, 0.6265]}, "method": {"name": "DD-RSH-CAM supercell at one k-point, with the atoms held where r²SCAN left them after a search in PBEsol, and corrected for its size", "program": "VASP 6.6.1, with our DFT code for the band gap and the permittivities, and pydefect 0.10.1 for the correction", "known_error": "Seven anion vacancies' levels were 0.2 eV from measured ones on average."}, "notes": ["Charges from +3 to −1 were calculated, in a supercell of 60 atoms whose images lie 10.2 Å apart. There, at one mean-value k-point, away from Γ, VASP relaxed ten defect structures with PBEsol, and then, with r²SCAN, the best at each charge that the defect held. A relaxation stops, often at its first step in the second functional, once it is predicted to gain under 4 meV more in the first or 8 meV in the second, and that gain is counted. One that runs out of steps may have up to 50 meV left. The size correction (after Kumagai and Oba) uses a static permittivity of 4.9 to 9.6 by axis. Of three sites it is on the one that is lowest at a charge of +1, by 0.00 and 0.03 eV in PBEsol. Its other charges were started only there, and on another site its levels may differ. Of the six sites that N has, only three were calculated.", "VASP then ran DD-RSH-CAM on three of the defect's structures and on the perfect cell, with the atoms held. Those are the states that were stable in r²SCAN or might become so, and the hybrid hasn't tested any other charge. The valence-band top is the perfect cell's highest level, moved by r²SCAN's step from its k-point to the true top, and the gap of 5.1 eV is DD-RSH-CAM's by our DFT code. DD-RSH-CAM's share of exact exchange falls from 100% at short range to 32% at long range, which is the inverse of the crystal's electronic permittivity, and is half way between at 0.4 Å. Where a band edge is made of d levels whose shell isn't full, DD-RSH-CAM's gap can be far too wide: by 1 to 3 eV in the monoxides from MnO to NiO (Liu et al., 2020, J. Phys.: Condens. Matter 32, 015502). In our tests it is 0.7 eV too wide in TiO₂, whose shell is empty, and in LiCoO₂, whose cobalt has no moment, it is 6.5 eV where HSE06 gives 4.2.", "Only the nearest neighbours are listed, so longer bonds may be left out.", "The remaining notes are on the crystal's structure and ground state.", "r²SCAN makes azides too stable beside N₂. So an azide can seem stable though the real one would release energy by giving off N₂.", "The gap in r²SCAN is typically 20 to 30% too narrow, by our tests."], "caution": "Some of these results are doubtful; see the notes after them.", "values": {"host_band_gap_eV": 5.08, "stable_charges": [1, 0, -1], "transition_levels": [{"charges": "+1/0", "above_valence_band_eV": 2.61, "below_conduction_band_eV": 2.47}, {"charges": "0/-1", "above_valence_band_eV": 4.73, "below_conduction_band_eV": 0.35}]}, "structure": {"cell": {"a": 7.158, "b": 7.331, "c": 11, "beta": 104.83}, "sites": [["Cs", "4e", 0.2901, 0.161, 0.3184], ["Pd", "2a", 0, 0, 0], ["N", "4e", 0.1336, 0.5731, 0.3649], ["N", "4e", 0.1585, 0.6794, 0.6265], ["N", "4e", 0.1928, 0.6685, 0.0993], ["N", "4e", 0.2343, 0.5198, 0.0825], ["N", "4e", 0.2935, 0.6348, 0.3887], ["N", "4e", 0.4471, 0.6945, 0.4025]], "relaxed_in": "r²SCAN", "starting_structure": "a calculated one from the Open Quantum Materials Database"}, "ground_state": {"method": "r²SCAN", "program": "our DFT code", "energy_above_hull_meV_per_atom": 285, "magnetic_order": "none"}, "notes_on_the_results": {"notes": ["As the Fermi level rises through the gap, the defect's charge goes from +1 to 0, then −1. (+1/0) lies 2.61 eV above the valence-band top and 2.47 eV below the conduction-band bottom. (0/−1) lies 4.73 eV above the valence-band top and 0.35 eV below the conduction-band bottom.", "Counting from the valence-band top, the study from r²SCAN's energies, in HSE06's gap of 3.0 eV, has (+1/0) at 1.56 eV; (0/−1) at 2.69 eV. That puts (+1/0) 1.45 eV and (0/−1) 0.31 eV below HSE06's conduction-band bottom.", "At a charge of +1, its nearest N (at first 1.20 Å away) moves about 0.45 Å inwards. At a charge of 0, with one unpaired electron and 73% of the atoms' spin on one Pd, its nearest N (at first 1.20 Å away) moves about 0.4 Å inwards. At a charge of −1, one N atom nearby moves 1.0 Å, to lie between two empty sites, and then has 1 N at 1.15 Å, while one other N atom moves 0.9 Å towards the site.", "At a charge of 0, DD-RSH-CAM leaves a force of 4.3 eV/Å, net of any in the perfect cell, on an atom, so that state might gain up to some tenths of an eV by relaxing.", "In the study in r²SCAN, the last electron at a charge of −1 is bound hardly more deeply, if at all, than one that traps itself in the perfect crystal, which gains 0.74 eV with its self-interaction avoided. So it may belong or pass to the host, and that charge may not be stable."]}, "run_times": {"this_property": ["Our DFT code, r²SCAN DFPT permittivity and Born charges with their ground state (30 atoms, 24 k-points, further k-points of its own for the field's response): 28 s on 16 vCPUs (Intel Xeon).", "Our DFT code, RPA@r²SCAN dielectric matrix at one q-point with its ground state (30 atoms, 2 k-points, 2,328 empty bands, 100 eV screening cutoff): 4.5 min on 16 vCPUs (Intel Xeon).", "Our DFT code, DD-RSH-CAM single point (30 atoms, 24 k-points): 3.6 min on 32 vCPUs (Intel Xeon).", "Our DFT code, DD-RSH-CAM's screened stand-in single point with band energies (30 atoms, 24 k-points, bands at 2 k-points): 4.3 min on 32 vCPUs (Intel Xeon).", "Our DFT code, r²SCAN single point (30 atoms, 24 k-points): 10 s on 4 vCPUs (AMD EPYC).", "Our DFT code, HSE06 single point with band energies (30 atoms, 24 k-points, bands at 2 k-points): 3.3 min on 32 vCPUs (Intel Xeon).", "Our DFT code, r²SCAN single point with band energies (30 atoms, 36 k-points, bands at 4 k-points): 7 s on 16 vCPUs (Intel Xeon).", "Our DFT code, r²SCAN DFPT Γ-point phonons, permittivity and Born charges with their ground state (30 atoms, 24 k-points, further k-points of its own for the field's response): 2.8 min on 16 vCPUs (Intel Xeon).", "pydefect, finite-size charge corrections, 11 runs: 2 to 3 s each on 4 vCPUs (AMD EPYC), summing to 25 s.", "Its runs, timed or not, include those on the perfect crystal, and the semilocal search for the defect's structures."]}}